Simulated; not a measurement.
{"formula": "C21H14O2S", "space_group": "P2_1", "property": "refractive index and optical absorption", "method": {"name": "r²SCAN+rVV10 by independent particles, moved to HSE06's gap, without excitons, local fields, phonons or spin–orbit coupling", "program": "dft", "known_error": "In our tests on three crystals of molecules or rare-gas atoms the refractive index was 6 to 9% too high, partly because their relaxed cells are denser than the measured ones."}, "notes": ["Local fields, which are strong in a molecule or a molecular ion, would lower the index most along its bonds, and can halve the birefringence, though they hardly changed a carbonate's.", "The onsets rest on HSE06's gap, which is too narrow in such crystals, and leave out excitons, which lower a real edge and so take back much of that error, or reverse it. In our two tests, that gap lay 0.3 and 0.4 eV above the measured edge of absorption.", "Coordinates of k are in the reciprocal axes of the conventional cell."], "caution": "Some of these results are doubtful; see the notes after them.", "values": {"refractive_index_at_long_wavelengths": 1.99, "electronic_permittivity": 3.95, "refractive_index_at_589_nm": 1.8, "refractive_index_at_589_nm_by_polarisation": {"at 19° from c": 1.72, "along b": 1.74, "at 11° from a": 1.92}, "birefringence_at_long_wavelengths": 0.478, "birefringence_at_589_nm": 0.198, "abbe_number": null, "onset_of_direct_absorption_at_1_per_μm_eV": 1.82, "onset_above_band_gap_eV": 0.06, "onset_of_direct_absorption_at_10_per_μm_eV": 1.84, "direct_absorption_at_589_nm_per_μm": 0.4, "efficiency_of_an_ideal_solar_cell_0.5_μm_thick_by_direct_absorption_percent": 15.5}, "structure": {"cell": {"a": 7.921, "b": 5.795, "c": 16.715, "beta": 97.81}, "sites": [["C", "2a", 0.0209, 0, 0.13], ["C", "2a", 0.0288, 0.7861, 0.1786], ["C", "2a", 0.1102, 0.2689, 0.5996], ["C", "2a", 0.1076, 0.225, 0.7841], ["C", "2a", 0.1425, 0.3196, 0.5232], ["C", "2a", 0.1442, 0.6192, 0.8897], ["C", "2a", 0.1566, 0.8089, 0.9412], ["C", "2a", 0.1642, 0.0552, 0.6352], ["C", "2a", 0.1904, 0.652, 0.186], ["C", "2a", 0.2263, 0.1599, 0.4781], ["C", "2a", 0.2492, 0.8969, 0.5939], ["C", "2a", 0.2577, 0.2071, 0.3986], ["C", "2a", 0.2728, 0.3528, 0.797], ["C", "2a", 0.2802, 0.9443, 0.5143], ["C", "2a", 0.2859, 0.5501, 0.8538], ["C", "2a", 0.3087, 0.9304, 0.9566], ["C", "2a", 0.339, 0.048, 0.3561], ["C", "2a", 0.3643, 0.7849, 0.4693], ["C", "2a", 0.3933, 0.8355, 0.3919], ["C", "2a", 0.4377, 0.6734, 0.8688], ["C", "2a", 0.4489, 0.8632, 0.9201], ["H", "2a", 0.0396, 0.3894, 0.6322], ["H", "2a", 0.0458, 0.8607, 0.9682], ["H", "2a", 0.1007, 0.4829, 0.4956], ["H", "2a", 0.1754, 0.5003, 0.1465], ["H", "2a", 0.2231, 0.5865, 0.2475], ["H", "2a", 0.2168, 0.3718, 0.3719], ["H", "2a", 0.2944, 0.7567, 0.1697], ["H", "2a", 0.2918, 0.7337, 0.6216], ["H", "2a", 0.317, 0.0766, 0.9971], ["H", "2a", 0.3637, 0.0853, 0.2952], ["H", "2a", 0.4065, 0.6223, 0.4971], ["H", "2a", 0.4329, 0.4595, 0.0681], ["H", "2a", 0.4608, 0.7141, 0.3584], ["H", "2a", 0.4536, 0.1191, 0.1593], ["O", "2a", 0.1508, 0.0811, 0.1083], ["O", "2a", 0.3941, 0.2934, 0.764], ["S", "2a", 0.0994, 0.9704, 0.7276]], "relaxed_in": "r²SCAN+rVV10", "starting_structure": "a measured one from the Crystallography Open Database"}, "ground_state": {"method": "r²SCAN+rVV10", "program": "dft", "energy_above_hull_meV_per_atom": 199, "magnetic_order": "none"}, "notes_on_the_results": {"notes": ["Every transition is moved up by 0.61 eV, which makes the least direct gap 1.82 eV, as in HSE06. The band gap in HSE06 is 1.76 eV, and without phonons nothing is absorbed between the two.", "The transition across r²SCAN+rVV10's least direct gap, at a point near k = (0.5, 0.38, −0.42), is weak: its Kane energy 2|p|²/m is 0.08 eV, as a mean over polarisations. That is summed over the 2 transitions within about 0.03 eV of the lowest. The first transition at that point whose mean Kane energy is 1 eV or more lies 2.28 eV higher. But absorption is strong just above that gap, so the transition across the least direct gap doesn't describe the edge.", "Some polarisation reaches 1 per μm at 1.82 eV, but from 2.57 to 2.84 eV none does, and only at 2.91 eV do they all. The first polarisation lies at 19° from c and the last at 27° from c, 47° apart. In between, the strongest absorption falls back to 0.00 per μm, at 2.72 eV.", "Up to 9 eV, the mean ε₂, smoothed by 0.1 eV, has 6 peaks, of which the lowest in energy and the most prominent are 2.0 at 1.9 eV, 4.9 at 4.7 eV, 4.0 at 5.3 eV and 2.0 at 7.4 eV.", "Light of 589 nm lies above the direct gap, so the index there is the real part of a complex one, which we haven't tested and which can change fast with the wavelength. The mean index doesn't rise from 656 nm to 486, where it is 2.13 and 1.89, so it has no Abbe number.", "Sunlight (AM1.5G) offers 20.8 mA/cm² above the band gap of 1.76 eV, of which a film 500 nm thick on a mirror, with no reflection at its front, absorbs 11.7 by direct transitions. With only the radiative loss of a perfect absorber with that gap, a film's efficiency would be 15.5%.", "A weaker band lies below the main absorption, and the onset at 1 per μm may be either's.", "The remaining notes are on the crystal's structure and ground state.", "In our tests on crystals of molecules, so narrow a gap in r²SCAN+rVV10 was typically 25 to 40% narrower than HSE06's, which may itself be too narrow."]}, "run_times": {"this_property": ["HSE06 single point with band energies (76 atoms, 18 k-points, bands at 7 k-points): 91 s on 32 vCPUs (Intel Xeon).", "r²SCAN+rVV10 single point with independent-particle optics (76 atoms, 24 k-points, 12-point k-mesh for the optics, 300 bands, k·p interpolation between the k-points): 64 s on 16 vCPUs (Intel Xeon).", "r²SCAN+rVV10 single point with independent-particle optics (76 atoms, 24 k-points, 1 k-point for the optics, 91 empty bands): 3.0 min on 16 vCPUs (Intel Xeon).", "Together these used 1.9 vCPU-hours."]}}